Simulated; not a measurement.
{"material": "amorphous SiO₂/largely crystalline HfO₂ with an oxide layer of 75% Te and 25% Sr", "family": "dipole layers between amorphous silica and largely crystalline hafnia", "design": {"dopant": "Sr", "codopant": "Te", "share": 75}, "added_cations_1e14_per_cm2": {"Sr": 1.81, "Te": 5.44}, "method": "Learned potentials made this structure. NEP89 quenched the two films, and PET-MAD relaxed them, and then, with every mass set to 25 u, melted the middle of the stack at 5000 K, held it at 3200 K for 4.5 ps, cooled it to 1400 K in 9 ps and then to 100 K, and relaxed it. r²SCAN at 500 eV (PAW, Γ point, dipole correction) then relaxed it for up to 12 steps, towards 0.12 eV/Å. Atoms tagged 0 stayed where the potentials put them, and those tagged 2 moved as one body. The undoped stacks' and crystalline oxides' values were calculated beforehand in the DFT code, with the same PAW files. A threshold shift is the vacuum step of a blank, which is the same stack with a layer of HfO₂, less this stack's.", "check_against_measurements": "This method missed its check: for six elements, differences between mean shifts were 0.32 V off, where 0.25 was allowed and predicting no change gives 0.44. That supports a large change's direction, and not its size. The other quantities are unchecked. Measured with Sr alone, in other stacks: the most negative of five caps of unknown dose (Kirsch et al., Applied Physics Letters, 2008), whose shifts were 0.25 to 0.6 V in size (Sivasubramani et al., VLSI Symposium 2007). No measured shift was compared for Te.", "limits": "There is no silicon channel, gate metal or fixed charge, and the layer was put at the interface by hand. The potentials have no explicit long-range electrostatics. PET-MAD's energies favour large dipoles more than r²SCAN's do, so it probably exaggerates differences between layers. The slab's free faces can set its gap. The melt's height is fixed by an assumed volume for each oxide, which the added thickness mostly repeats.", "note": "This is one small glass. Its step scatters from glass to glass by 0.6 to 1.2 V, depending on the layer, so only the mean of many is a prediction. A state's shares are as the DFT code divides it among the atoms, and another division would give other shares.", "zero_of_the_shifts": "The blank only adds HfO₂ to HfO₂, which should shift nothing, yet its vacuum step lies 0.26 ± 0.05 V from that of the stack with no layer, for an unknown cause. So the zero of these shifts is unsure by about that much, and those from the blank were mostly more negative than the measured ones.", "threshold_shift_of_all_cells_V": {"mean": -0.873, "standard_error": 0.079, "cells": 127, "mean_from_the_stack_with_no_layer": -0.61}, "r2SCAN": {"vacuum_step_hafnia_less_silica_eV": -0.63, "slab_gap_eV": 3.857, "highest_filled_state_shares": {"Si": 0.0, "O": 0.95, "Hf": 0.04, "Sr": 0.0, "Te": 0.01}, "lowest_empty_state_shares": {"Si": 0.01, "O": 0.45, "Hf": 0.07, "Sr": 0.01, "Te": 0.46}, "threshold_shift_V": -0.766, "largest_force_left_eV_per_angstrom": 0.438, "dopants": {"Sr": {"effective_coordination_number": 6.29, "oxygen_bond_angstrom": 2.6, "share_of_its_oxygens_on_Si": 0.0, "share_of_its_oxygens_on_Hf": 0.69}, "Te": {"effective_coordination_number": 3.26, "oxygen_bond_angstrom": 1.923, "share_of_its_oxygens_on_Si": 0.11, "share_of_its_oxygens_on_Hf": 0.61}}, "Si_O_Si_bridges": 47, "oxygens_on_one_Si": 2, "O_O_bonds": 0}, "structure_from_the_learned_potentials": {"cell_angstrom": [10.5, 10.5, 30.0], "elements": "Si O O Si O O O O O O O O O O Si O O O O Si O Si O Si O O O Si O O Si O Si Si O O O O O Si O O Si Si Si Si Si O O O O O O Si Si O O O Si Si Si Si O O O O O O Si Si O O O O Hf O O Hf Hf O O Hf O O O O O Hf Hf O O Hf Hf O O Hf O O O O O Hf O O O Hf Hf Hf O O Hf O O O Hf O O O O O O O O Hf O Hf Hf Hf Hf O O O O O O O O Hf Hf Hf Hf O O O O O O Sr Te Sr O O Te Te O Te O O O O O Te O O O Te", "tags": "1001111100110100100000001010110110011001000101000001100100111100111110012212212222211111122211212111212122211212122211221122112121112212122211111111111111111111111111", "positions_angstrom": [[5.627, 5.358, 10.01], [6.033, 1.217, 6.436], [3.886, 8.082, 8.752], [3.42, 4.887, 11.88], [0.977, 1.684, 12.143], [0.687, 7.544, 12.533], [9.925, 0.487, 10.115], [7.02, 4.78, 10.66], [4.447, 2.524, 8.163], [1.002, 2.716, 5.4], [3.007, 3.391, 12.41], [7.968, 2.68, 12.016], [8.086, 0.843, 8.122], [1.55, 7.891, 9.95], [3.244, 1.565, 8.693], [6.092, 9.52, 7.969], [1.196, 3.507, 10.447], [9.304, 9.105, 8.171], [6.905, 5.936, 6.165], [1.547, 9.244, 6.003], [5.449, 5.414, 8.415], [9.769, 4.477, 8.632], [0.288, 3.91, 7.532], [2.596, 6.413, 6.126], [6.719, 0.392, 12.398], [10.462, 9.365, 5.724], [7.789, 9.558, 10.373], [6.982, 0.121, 7.139], [4.319, 4.554, 10.571], [1.923, 5.569, 11.64], [2.14, 1.703, 6.014], [9.659, 4.706, 11.778], [4.729, 7.433, 11.898], [4.805, 9.402, 8.94], [7.857, 9.764, 6.07], [8.97, 3.447, 9.598], [3.305, 8.232, 11.864], [8.753, 5.523, 7.942], [1.642, 5.239, 5.528], [2.089, 2.52, 11.351], [5.622, 3.816, 6.264], [9.032, 7.354, 6.108], [8.516, 5.862, 6.378], [7.9, 1.357, 13.022], [4.952, 2.414, 6.612], [0.014, 0.464, 11.654], [9.152, 8.893, 6.536], [4.192, 6.049, 6.107], [2.104, 0.169, 5.462], [2.278, 7.878, 5.421], [9.487, 4.816, 5.517], [2.959, 1.712, 10.273], [1.118, 9.793, 11.687], [5.515, 5.344, 6.78], [2.284, 7.912, 8.504], [5.228, 9.728, 10.455], [2.138, 6.531, 7.681], [2.01, 1.713, 7.65], [8.771, 10.256, 9.224], [1.716, 8.321, 11.505], [0.58, 4.92, 10.938], [8.361, 3.905, 11.059], [3.814, 0.082, 8.53], [1.738, 9.137, 7.607], [0.101, 5.561, 9.56], [8.986, 8.386, 18.806], [5.405, 6.881, 10.528], [5.8, 2.794, 17.028], [6.517, 9.634, 11.427], [0.465, 4.179, 5.942], [3.65, 2.209, 5.665], [6.253, 5.104, 14.984], [7.351, 10.093, 24.534], [2.103, 3.082, 24.551], [7.699, 8.295, 20.476], [2.103, 10.086, 24.539], [4.546, 6.578, 24.6], [2.378, 8.316, 20.43], [5.975, 3.082, 23.06], [9.79, 3.085, 24.597], [7.35, 3.089, 24.527], [0.73, 10.087, 23.067], [9.792, 6.589, 24.591], [3.581, 6.496, 20.347], [6.246, 8.427, 19.079], [8.774, 10.042, 20.767], [3.553, 3.185, 20.643], [4.988, 3.05, 19.151], [7.619, 4.834, 20.417], [2.103, 6.589, 24.55], [4.546, 3.076, 24.595], [0.732, 3.088, 23.076], [2.319, 4.818, 20.456], [1.015, 3.064, 20.956], [10.115, 4.836, 22.782], [4.936, 10.089, 19.292], [2.139, 8.334, 22.588], [1.005, 10.073, 20.947], [6.221, 10.165, 20.938], [8.988, 1.314, 18.974], [7.387, 8.336, 22.582], [10.292, 6.544, 19.024], [10.114, 8.338, 22.776], [1.052, 6.602, 20.869], [2.142, 4.839, 22.594], [8.645, 8.337, 24.164], [3.395, 1.329, 24.173], [7.686, 1.315, 20.525], [5.965, 8.386, 12.43], [7.389, 4.844, 22.578], [2.414, 1.356, 20.491], [4.546, 10.079, 24.598], [8.839, 6.545, 20.532], [9.792, 10.087, 24.59], [8.642, 1.337, 24.162], [7.386, 1.337, 22.576], [8.768, 3.094, 20.762], [6.291, 6.595, 20.872], [10.114, 1.34, 22.778], [4.859, 1.33, 22.776], [3.858, 1.336, 18.973], [8.895, 4.686, 18.802], [4.864, 4.833, 22.785], [3.395, 8.328, 24.173], [6.121, 4.88, 18.945], [5.122, 6.751, 19.035], [8.642, 4.836, 24.165], [10.217, 10.132, 19.279], [5.976, 10.082, 23.065], [6.894, 6.994, 17.009], [6.23, 3.026, 20.814], [10.201, 2.819, 17.048], [2.139, 1.341, 22.588], [4.862, 8.33, 22.782], [5.243, 10.322, 17.005], [7.352, 6.588, 24.544], [1.027, 1.326, 19.064], [0.733, 6.587, 23.073], [5.981, 6.583, 23.07], [3.398, 4.83, 24.178], [10.202, 3.011, 19.25], [0.979, 8.434, 18.975], [6.394, 1.226, 18.896], [4.291, 6.025, 12.698], [3.501, 10.055, 20.747], [0.865, 4.734, 19.072], [4.416, 6.429, 16.954], [2.224, 8.983, 16.762], [2.876, 5.301, 16.825], [7.914, 4.391, 16.605], [1.761, 6.554, 17.583], [9.584, 6.554, 16.966], [6.021, 6.884, 15.263], [0.141, 1.25, 15.998], [1.952, 0.946, 16.094], [8.655, 8.117, 16.441], [3.737, 8.487, 18.771], [10.27, 10.242, 17.156], [7.653, 1.694, 14.559], [7.916, 7.371, 14.749], [10.413, 8.401, 15.177], [6.612, 1.094, 16.857], [3.481, 4.472, 18.491], [9.296, 0.492, 12.718], [2.293, 7.027, 14.918], [0.55, 6.84, 14.307]]}, "structure_after_r2SCAN": {"cell_angstrom": [10.5, 10.5, 30.0], "elements": "Si O O Si O O O O O O O O O O Si O O O O Si O Si O Si O O O Si O O Si O Si Si O O O O O Si O O Si Si Si Si Si O O O O O O Si Si O O O Si Si Si Si O O O O O O Si Si O O O O Hf O O Hf Hf O O Hf O O O O O Hf Hf O O Hf Hf O O Hf O O O O O Hf O O O Hf Hf Hf O O Hf O O O Hf O O O O O O O O Hf O Hf Hf Hf Hf O O O O O O O O Hf Hf Hf Hf O O O O O O Sr Te Sr O O Te Te O Te O O O O O Te O O O Te", "tags": "1001111100110100100000001010110110011001000101000001100100111100111110012212212222211111122211212111212122211212122211221122112121112212122211111111111111111111111111", "positions_angstrom": [[5.653, 5.324, 10.002], [6.033, 1.217, 6.436], [3.886, 8.082, 8.752], [3.444, 4.866, 11.849], [0.969, 1.708, 12.14], [0.878, 7.604, 12.566], [9.94, 0.497, 10.094], [7.035, 4.732, 10.65], [4.447, 2.524, 8.163], [1.002, 2.716, 5.4], [3.024, 3.384, 12.404], [8.019, 2.631, 11.97], [8.086, 0.843, 8.122], [1.552, 7.878, 9.938], [3.244, 1.565, 8.693], [6.092, 9.52, 7.969], [1.224, 3.509, 10.433], [9.304, 9.105, 8.171], [6.905, 5.936, 6.165], [1.547, 9.244, 6.003], [5.449, 5.414, 8.415], [9.769, 4.477, 8.632], [0.288, 3.91, 7.532], [2.596, 6.413, 6.126], [6.751, 0.353, 12.352], [10.462, 9.365, 5.724], [7.823, 9.528, 10.348], [6.982, 0.121, 7.139], [4.336, 4.525, 10.54], [1.954, 5.557, 11.621], [2.14, 1.703, 6.014], [9.681, 4.675, 11.773], [4.78, 7.387, 11.879], [4.805, 9.402, 8.94], [7.857, 9.764, 6.07], [8.986, 3.431, 9.584], [3.404, 8.242, 11.756], [8.753, 5.523, 7.942], [1.642, 5.239, 5.528], [2.102, 2.521, 11.349], [5.622, 3.816, 6.264], [9.032, 7.354, 6.108], [8.516, 5.862, 6.378], [7.954, 1.293, 12.908], [4.952, 2.414, 6.612], [0.068, 0.456, 11.614], [9.152, 8.893, 6.536], [4.192, 6.049, 6.107], [2.104, 0.169, 5.462], [2.278, 7.878, 5.421], [9.487, 4.816, 5.517], [2.959, 1.7, 10.272], [1.232, 9.85, 11.591], [5.515, 5.344, 6.78], [2.284, 7.912, 8.504], [5.258, 9.734, 10.441], [2.138, 6.531, 7.681], [2.01, 1.713, 7.65], [8.785, 10.26, 9.212], [1.808, 8.359, 11.463], [0.598, 4.914, 10.938], [8.391, 3.892, 11.047], [3.814, 0.082, 8.53], [1.738, 9.137, 7.607], [0.099, 5.554, 9.564], [10.022, 8.757, 18.534], [5.467, 6.849, 10.512], [6.764, 3.134, 16.731], [6.551, 9.593, 11.386], [0.465, 4.179, 5.942], [3.65, 2.209, 5.665], [7.248, 5.6, 14.632], [8.419, 10.434, 24.264], [3.171, 3.423, 24.281], [8.735, 8.668, 20.231], [3.171, 10.428, 24.269], [5.614, 6.92, 24.33], [3.437, 8.648, 20.135], [7.043, 3.423, 22.79], [10.858, 3.427, 24.327], [8.418, 3.43, 24.258], [1.798, 10.428, 22.798], [10.86, 6.93, 24.321], [4.608, 6.809, 19.977], [7.318, 8.808, 18.812], [9.833, 10.393, 20.515], [4.619, 3.515, 20.394], [6.032, 3.354, 18.888], [8.641, 5.181, 20.162], [3.171, 6.93, 24.28], [5.614, 3.418, 24.325], [1.8, 3.43, 22.806], [3.376, 5.136, 20.2], [2.071, 3.39, 20.683], [11.183, 5.178, 22.512], [5.999, 10.458, 19.003], [3.207, 8.676, 22.318], [2.074, 10.413, 20.676], [7.283, 10.499, 20.668], [10.025, 1.66, 18.722], [8.455, 8.678, 22.313], [11.319, 6.845, 18.776], [11.182, 8.679, 22.506], [2.095, 6.951, 20.582], [3.21, 5.18, 22.325], [9.713, 8.678, 23.895], [4.463, 1.671, 23.903], [8.71, 1.67, 20.253], [6.038, 8.342, 12.384], [8.457, 5.186, 22.309], [3.466, 1.686, 20.222], [5.614, 10.42, 24.328], [9.874, 6.911, 20.27], [10.86, 10.428, 24.321], [9.71, 1.678, 23.892], [8.454, 1.679, 22.306], [9.811, 3.453, 20.494], [7.324, 6.942, 20.573], [11.182, 1.681, 22.508], [5.927, 1.671, 22.506], [4.859, 1.671, 18.688], [9.942, 5.059, 18.556], [5.932, 5.174, 22.515], [4.463, 8.67, 23.903], [7.152, 5.205, 18.639], [6.192, 7.141, 18.698], [9.71, 5.178, 23.895], [11.273, 10.494, 19.047], [7.044, 10.424, 22.795], [7.678, 7.35, 16.821], [7.282, 3.408, 20.565], [11.282, 3.181, 16.8], [3.207, 1.683, 22.318], [5.93, 8.672, 22.512], [6.327, 10.665, 16.723], [8.42, 6.929, 24.274], [2.066, 1.666, 18.801], [1.801, 6.929, 22.803], [7.049, 6.924, 22.8], [4.466, 5.171, 23.908], [11.242, 3.347, 19.001], [2.035, 8.792, 18.687], [7.381, 1.633, 18.675], [4.335, 5.984, 12.662], [4.565, 10.378, 20.452], [1.899, 5.07, 18.835], [5.283, 6.679, 16.701], [3.205, 9.333, 16.48], [3.789, 5.535, 16.611], [8.663, 4.91, 16.526], [2.621, 6.822, 17.236], [10.366, 6.957, 16.727], [6.886, 7.332, 15.037], [1.071, 1.601, 15.755], [2.862, 1.28, 15.669], [9.501, 8.607, 16.358], [4.804, 8.83, 18.451], [11.284, 10.61, 16.923], [7.662, 1.672, 14.434], [8.682, 7.993, 14.6], [11.147, 8.797, 15.092], [7.632, 1.473, 16.489], [4.416, 4.696, 18.205], [9.34, 0.431, 12.677], [2.98, 7.547, 14.616], [1.204, 7.116, 14.41]]}, "run_times": ["melt and quench of 2 cells with the learned potential PET-MAD, 64 runs (166 atoms): 2,461 to 4,590 s each on 4 vCPUs (AMD EPYC, Intel Xeon).", "r²SCAN relaxation, 128 runs (166 atoms): 135 to 1,340 s each on 16 vCPUs (AMD EPYC, Intel Xeon).", "HSE06 single point, 3 runs (166 atoms): 553 to 999 s each on 16 vCPUs (AMD EPYC, Intel Xeon)."]}